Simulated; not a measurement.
{"formula": "B2O3", "space_group": "Cmc2_1", "property": "point defect", "of": {"defect": "Be on B's site"}, "method": {"name": "r²SCAN supercell at one k-point, searched from several starting structures in PBEsol, corrected for its size, and set against HSE06's band edges", "program": "VASP 6.6.1, with our DFT code for the band edges and the permittivity, and pydefect 0.10.1 for the correction", "known_error": "Twenty-four acceptors' levels were 0.26 eV from measured ones on average, and mostly too deep; formation energies were 0.5 eV off for Schottky and Frenkel pairs, nearly all in halides, and a like calculation of neutral oxygen vacancies was 0.8 eV off."}, "notes": ["Charges from +1 to −1 were calculated, in a supercell of 120 atoms whose images lie 10.0 Å apart. There, at one mean-value k-point, away from Γ, VASP relaxed eleven defect structures with PBEsol, and then, with r²SCAN, the best at each charge that the defect held. A relaxation stops, often at its first step in the second functional, once it is predicted to gain under 4 meV more in the first or 8 meV in the second, and that gain is counted. One that runs out of steps may have up to 50 meV left. The size correction (after Kumagai and Oba) uses a static permittivity of 6.1 to 6.3 by axis.", "The remaining notes are on the crystal's structure and ground state.", "The measured crystal that matches it was made under high pressure, and may be only metastable at normal pressure.", "A real form can lie above another if it is made at high pressure or temperature. DFT can also misrank two forms, as r²SCAN puts rutile above anatase, and hcp Co above bcc.", "The gap in r²SCAN is typically 20 to 30% too narrow, by our tests."], "caution": "Some of these results are doubtful; see the notes after them.", "structure": {"cell": {"a": 7.809, "b": 4.617, "c": 4.132}, "sites": [["B", "8b", 0.1651, 0.1591, 0], ["O", "4a", 0, 0.2453, 0.9325], ["O", "8b", 0.2091, 0.1304, 0.3505]], "relaxed_in": "r²SCAN", "starting_structure": "a measured one from the Crystallography Open Database"}, "values": {"host_band_gap_eV": 10.64, "stable_charges": [0, -1], "transition_levels": [{"charges": "0/-1", "above_valence_band_eV": 1.7, "below_conduction_band_eV": 8.94}], "formation_energy_with_fermi_level_at_valence_band_top_eV": {"0": 2.14, "-1": 3.84}, "formation_energy_with_fermi_level_in_mid_gap_eV": -1.48, "growth_for_these_energies": {"favours_the_defect": "most", "chemical_potentials_from_elements_at_0_K_eV": {"Be": -5.17, "B": -4.68}, "in_equilibrium_with": ["O₂ gas at 1000 K and 1 bar", "solid BeB₂O₄ from our own calculations"]}, "unpaired_electrons": {"0": 1, "-1": 0}, "capture_of_a_carrier": {"charge_before": 0, "captures": "electron", "zero_phonon_line_eV": 8.94, "relaxation_energy_eV": 1.34, "mean_phonon_energy_meV": 120, "huang_rhys_factor": 11.2, "classical_barrier_to_nonradiative_capture_eV": 10.77, "emission_peak_if_radiative_eV": 7.6, "emission_width_at_300_K_eV": 0.95}}, "ground_state": {"method": "r²SCAN", "program": "our DFT code", "energy_above_hull_meV_per_atom": 11, "magnetic_order": "none"}, "notes_on_the_results": {"notes": ["Aligned by the mean electrostatic potential, HSE06's valence-band top lies 0.94 eV below r²SCAN's, and its conduction-band bottom 0.34 eV above r²SCAN's, whose gap is 9.35 eV with the supercell's settings. Unless it is said below, a deep level stays put while those edges move, so its depth changes by that edge's shift.", "At a charge of −1, it has 4 O at 1.49 to 1.63 Å, where B had 4 O at 1.38 to 1.51 Å. At a charge of 0, with one unpaired electron and 65% of the atoms' spin on one O, it has 4 O at 1.57 to 1.59 Å, where B had 4 O at 1.38 to 1.51 Å.", "At a charge of 0 the defect can capture an electron from the conduction-band bottom, which frees 8.94 eV. The atoms then move, by 1.3 amu^½ Å in mass-weighted distance, and give 1.34 eV to phonons, so the emission peaks at 7.60 eV. Of that relaxation, 0.38 eV is the correction for the cell's size, mostly for the ions' polarisation beyond it. The motion and its forces are only those within the cell. By the forces that set off that motion, the phonons' mean energy is 120 meV, and so the Huang–Rhys factor is 11. That makes the band 0.94 eV wide at half its height in the cold, and 0.95 eV at 300 K. The two states' parabolas cross 10.8 eV up, which is the classical barrier to capture without light. Any error in HSE06's gap passes into these energies. Stiff modes rule the phonons' mean energy, so the Huang–Rhys factor is a lower bound. The electron is taken from its band's edge, though by this method it first traps itself in this crystal, by 2.28 eV, which would lower the zero-phonon line by as much. In our tests in GaN, this method's emission peaks were 0.15 to 0.9 eV too low.", "O₂ is taken as no richer than at 1000 K and 1 bar, and all else is at 0 K. With the Fermi level less than 6.80 eV below the conduction-band bottom its energy is below zero, so it would form until it had pushed the Fermi level back.", "Only the nearest neighbours are listed, so longer bonds may be left out. HSE06 often makes so wide a gap too narrow, by a few tenths of an eV or, in the widest, by over 2 eV, so levels may lie further from one edge or both than is given, and one just inside the true gap may be missed. The edges' error also passes into the formation energies of charged states, and of those with a shallow or localised carrier.", "The remaining notes are on the crystal's structure and ground state.", "The crystal lies 11 meV per atom above another structure of this formula, a measured one (COD 1510796) in space group P3_121."]}, "run_times": {"this_property": ["Our DFT code, r²SCAN single point (10 atoms, 120 k-points): 6 s on 4 vCPUs (AMD EPYC).", "Our DFT code, HSE06 single point with band energies (10 atoms, 64 k-points, bands at 4 k-points): 16 s on 16 vCPUs (AMD EPYC).", "Our DFT code, r²SCAN single point with band energies (10 atoms, 7×7×7 k-mesh, bands at 4 k-points): 8 s on 4 vCPUs (AMD EPYC).", "Our DFT code, r²SCAN DFPT Γ-point phonons, permittivity and Born charges with their ground state (10 atoms, 120 k-points, further k-points of its own for the field's response): 11 s on 16 vCPUs (AMD EPYC).", "pydefect, finite-size charge corrections, 12 runs: 2 to 4 s each on 4 vCPUs, summing to 32 s.", "Its runs, timed or not, include those on the perfect crystal, and any on an element, but not those behind its hull of competing phases."]}}